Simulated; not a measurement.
{"material": "GaN with Mg on 8.33% of the cation sites and Zr on 8.33% of the cation sites, as a (0001) film at -2% biaxial strain", "series": ["GaN with 4 Mg on cation sites and 4 X on cation sites, in a cell of 48 formula units, as a film at -2% strain: the element X changes", "GaN with 4 Mg on cation sites and 4 Zr on cation sites, in a cell of 48 formula units, as a film: the strain changes", "GaN with 4 X on cation sites and 4 Zr on cation sites, in a cell of 48 formula units, as a film at -2% strain: the element X changes", "GaN with n Mg on cation sites and n Zr on cation sites, in a cell of 48 formula units, as a film at -2% strain: the number n changes"], "method": "Plane-wave PAW DFT in our DFT code, with static nuclei, in a neutral periodic cell of 48 formula units, Ga40Mg4Zr4N48. Structures were searched with the learned potential PET-MAD, which also proposed the steps, and relaxed on r²SCAN+rVV10's forces at the k-point (¼, ¼, ¼). Values in r²SCAN, PBEsol and LDA are each relaxed again in that functional, on its own lattice, and HSE06's are single points on the r²SCAN+rVV10 structures. Energies, gaps and charges are taken on four k-points that include Γ, after a search for lower electronic states, which also tries spin in the main method, and in the others if the gap is narrow. A gap is between the last filled and the first empty level there, a defect's included. The smooth cutoff is centred at 570 eV, or 510 eV in HSE06. The film is a bulk cell with no surfaces, whose plane is held at this strain from the same composition's stress-free wurtzite phase (positive is tensile). Its height is free. The cations are in one fixed quasi-random arrangement. Coordinations are Hoppe's effective ones, with their weighted bond lengths. The dopants' and vacancies' sites aren't searched again in the reversed state, so it can differ in energy. Uniform reversal is a climbing elastic band on which the columns of atoms along c are held in step. The atoms are otherwise free. A barrier is its top over the starting state. That top wasn't tested for a second unstable direction, so a lower way may lie beside it. The polarisation is half the charge that a reversal moves along c, by Berry phases. Those phases, and the images' and the reversed state's energies, are at (¼, ¼, ¼). The steepest slope is the field along c at which the band's own path would run downhill throughout. Nothing is relaxed in a field, so it only estimates the intrinsic coercive field. Real films switch by nuclei and moving walls, at lower fields. The free path holds no atoms, and its barrier depends on the cell's size. It was searched with PET-MAD, on which its way between the saddles rests. The other methods have only the saddle that is highest in the main one.", "known_errors": ["The checks against measurements give mean differences, for r²SCAN+rVV10 unless another method is named. Our marks were set beforehand. A value's is in brackets, and changes between compositions or stresses have to be within 50% of their size, with 80% going the right way.", "The polarisation, against the remanent one of AlScN, AlBN, AlYN, AlGdN, GaScN and ZnMgO films: 7% off on 15 values (mark 10%); the changes are 37% off; 6 of 6 go the right way. This met our marks.", "The steepest slope of a uniform reversal's energy against its polarisation, in stress-free cells, against alloy films' coercive fields: 4.0 times as large on 9 values (mark 50%). This missed our marks. In clamped AlScN it's 6 times. Films switch by nuclei and moving walls.", "That slope's relative changes, against those of coercive fields: the changes are 39% off; 12 of 14 go the right way. This met our marks.", "Barriers have no measured values. Other dopants weren't checked, nor the effects of vacancies.", "VASP's r²SCAN+rVV10 differs by 1% on 6 barriers (of 228 meV per formula unit on average).", "In undoped crystals, on 24 barriers (of 409 meV per formula unit on average), the differences from the RPA are 3% for r²SCAN+rVV10, 4% for r²SCAN, 8% for PBEsol, 4% for LDA and 2% for HSE06.", "The free path is searched twice, the second time harder, and the lower sound one is kept. ", "Our DFT code warns that the Berry phases' mesh is coarse, but 2×2×4 k-points changed 7 polarisations by 0.2% at most.", "Another quasi-random arrangement of the dopants changed 12 uniform barriers by 4% on average, and 19 meV per formula unit at most."], "starting_state": {"r²SCAN+rVV10": {"a_A": 3.168, "c_A": 5.261, "c_over_a": 1.661, "mean_u": 0.3743, "least_and_most_buckling_of_a_column_A": [0.51, 0.71], "volume_per_cation_site_A3": 22.86, "by_element": {"Ga": {"coordination": 4.0, "bond_A": 1.932, "bader_charge_e": 1.66}, "Mg": {"coordination": 4.0, "bond_A": 2.033, "bader_charge_e": 1.69}, "Zr": {"coordination": 4.0, "bond_A": 2.045, "bader_charge_e": 2.28}, "N": {"coordination": 3.9, "bond_A": 1.947, "bader_charge_e": -1.72}}, "mean_stress_in_the_plane_GPa": -8.2}, "gap_eV": {"r²SCAN+rVV10": 2.32, "HSE06": 3.17}}, "uniform_reversal": {"by the layered hexagonal structure": {"motion": "Each buckled layer flattens, and buckles the other way.", "barrier_meV_per_formula_unit": {"r²SCAN+rVV10": 543.4, "r²SCAN": 530.5, "PBEsol": 516.4, "LDA": 543.6, "HSE06": 537.8}, "polarisation_uC_per_cm2": {"r²SCAN+rVV10": 135.3, "r²SCAN": 134.5, "PBEsol": 135.0, "LDA": 137.8}, "steepest_slope_as_a_field_there_and_back_MV_per_cm": {"r²SCAN+rVV10": [42.6, 42.1], "r²SCAN": [42.0, 41.7], "PBEsol": [40.5, 40.2], "LDA": [42.9, 42.6]}, "reversed_state's_energy_meV_per_formula_unit": {"r²SCAN+rVV10": 4.1, "r²SCAN": 4.0, "PBEsol": 4.0, "LDA": 4.2}, "r²SCAN+rVV10": {"anions'_mean_travel_against_the_cations_A": 1.322, "effective_charge_of_an_anion_over_that_travel_e": -2.92, "images": {"charge_switched_uC_per_cm2": [0.0, 1.0, 7.0, 23.7, 51.7, 89.6, 135.2, 178.4, 214.7, 244.0, 261.9, 268.9, 270.5], "energy_meV_per_formula_unit": [0.0, 1.7, 19.1, 93.4, 260.4, 454.7, 543.8, 464.3, 286.5, 112.1, 29.0, 7.5, 4.1], "largest_force_left_eV_per_A": 0.04}}, "top": {"r²SCAN+rVV10": {"a_A": 3.168, "c_A": 5.216, "c_over_a": 1.647, "mean_u": 0.5, "least_and_most_buckling_of_a_column_A": [-0.01, 0.0], "volume_per_cation_site_A3": 22.66, "by_element": {"Ga": {"coordination": 3.1, "bond_A": 1.829, "bader_charge_e": 1.68}, "Mg": {"coordination": 3.4, "bond_A": 1.96, "bader_charge_e": 1.7}, "Zr": {"coordination": 3.8, "bond_A": 2.009, "bader_charge_e": 2.32}, "N": {"coordination": 3.1, "bond_A": 1.848, "bader_charge_e": -1.73}}, "mean_stress_in_the_plane_GPa": -27.7}, "gap_eV": {"r²SCAN+rVV10": 2.21, "HSE06": 3.02}}}}, "lowest_free_path_found": {"search": "PET-MAD relaxed 10 paths, towards 1 reversed state. The one that was kept, by its r²SCAN+rVV10 top, began as the route by the layered hexagonal structure, taken by single columns. It has 18 high summits in PET-MAD, of which r²SCAN+rVV10 refined 1.", "barrier_meV_per_formula_unit": {"r²SCAN+rVV10": 111.8, "r²SCAN": 104.9, "PBEsol": 104.9, "LDA": 112.2, "HSE06": 101.8}, "r²SCAN+rVV10": {"barrier_eV_per_cell": 5.37, "barrier_over_the_lowest_uniform_one": 0.21, "columns_at_the_top": {"under a fifth of the way": 7, "on their way": 1, "over four fifths of the way": 16}}, "top": {"r²SCAN+rVV10": {"a_A": 3.168, "c_A": 5.395, "c_over_a": 1.703, "mean_u": 0.5464, "least_and_most_buckling_of_a_column_A": [-0.77, 0.77], "volume_per_cation_site_A3": 23.44, "by_element": {"Ga": {"coordination": 3.9, "bond_A": 1.924, "bader_charge_e": 1.67}, "Mg": {"coordination": 3.9, "bond_A": 2.029, "bader_charge_e": 1.69}, "Zr": {"coordination": 4.0, "bond_A": 2.047, "bader_charge_e": 2.28}, "N": {"coordination": 3.9, "bond_A": 1.94, "bader_charge_e": -1.72}}, "mean_stress_in_the_plane_GPa": -8.8}, "gap_eV": {"r²SCAN+rVV10": 2.3, "HSE06": 3.11}}}, "changes": {"from": "GaN with Mg on 8.33% of the cation sites and Zr on 8.33% of the cation sites, as a (0001) film at 0% biaxial strain", "the barrier to uniform reversal by the layered hexagonal structure, in meV per formula unit": {"r²SCAN+rVV10": 109.2, "r²SCAN": 99.9, "PBEsol": 104.2, "LDA": 112.1, "HSE06": 102.5, "methods_agree_on_the_sign": "yes"}, "the barrier on the lowest free path found, in meV per formula unit": {"r²SCAN+rVV10": 8.1, "r²SCAN": 7.1, "PBEsol": 7.9, "LDA": 8.5, "HSE06": 6.7, "methods_agree_on_the_sign": "yes"}, "the polarisation that reverses by the layered hexagonal structure, in μC/cm²": {"r²SCAN+rVV10": 9.3, "r²SCAN": 9.0, "PBEsol": 9.3, "LDA": 9.7, "methods_agree_on_the_sign": "yes"}}, "r²SCAN+rVV10_structure_at_the_top_by_the_layered_hexagonal_structure": {"cell_A": [[9.503, 0.0, 0.0], [0.0, 10.973, 0.0], [0.0, 0.0, 10.433]], "fractional_positions": {"Ga": "0.0097 0.9989 0.9655; 0.1722 0.2458 0.9736; 0.0025 0.1608 0.2081; 0.1657 0.4112 0.2290; 0.9888 0.9995 0.4780; 0.1581 0.2456 0.4716; 0.9999 0.1672 0.7338; 0.1653 0.4116 0.7104; 0.0047 0.4991 0.9620; 0.1675 0.7580 0.9346; 0.0063 0.6740 0.2128; 0.1633 0.9216 0.2639; 0.9925 0.5010 0.4745; 0.1662 0.7490 0.5025; 0.0003 0.6653 0.7251; 0.1636 0.9230 0.6892; 0.3328 0.9995 0.9705; 0.4924 0.2497 0.9346; 0.3338 0.1697 0.2561; 0.4928 0.4014 0.2131; 0.5108 0.2458 0.5032; 0.3305 0.1639 0.6931; 0.3306 0.4941 0.9538; 0.5019 0.7499 0.9377; 0.4960 0.9321 0.2257; 0.5035 0.7522 0.4975; 0.5020 0.9218 0.7125; 0.8353 0.2544 0.9633; 0.6596 0.1622 0.1757; 0.6705 0.9995 0.4697; 0.8292 0.2457 0.4693; 0.6690 0.1626 0.7500; 0.8361 0.4153 0.7192; 0.6674 0.5024 0.9443; 0.8363 0.7464 0.9617; 0.8375 0.9229 0.1810; 0.6744 0.5011 0.4881; 0.8355 0.7531 0.4755; 0.6743 0.6715 0.7158; 0.8358 0.9189 0.7512", "Mg": "0.3366 0.0006 0.4759; 0.4997 0.4175 0.7196; 0.3331 0.6640 0.7314; 0.6614 0.9970 0.9626", "Zr": "0.3271 0.6657 0.1907; 0.3346 0.4986 0.4776; 0.8326 0.4139 0.2141; 0.6643 0.6738 0.2228", "N": "0.0009 0.9994 0.2211; 0.1645 0.2466 0.2212; 0.9940 0.1648 0.4816; 0.1492 0.4109 0.4575; 0.9987 0.0017 0.7224; 0.1671 0.2481 0.7239; 0.0011 0.1673 0.9603; 0.1681 0.4135 0.9820; 0.0121 0.5098 0.2117; 0.1626 0.7614 0.2210; 0.9979 0.6648 0.4874; 0.1550 0.9145 0.4732; 0.0009 0.4968 0.7248; 0.1631 0.7562 0.7163; 0.0056 0.6651 0.9503; 0.1706 0.9157 0.9803; 0.3291 0.0044 0.2481; 0.5000 0.2415 0.2189; 0.3341 0.1805 0.4733; 0.5176 0.4118 0.4875; 0.3311 0.9993 0.6989; 0.5011 0.2406 0.7190; 0.3360 0.1642 0.9762; 0.4988 0.4188 0.9446; 0.3348 0.4881 0.2476; 0.4909 0.7681 0.2187; 0.3349 0.6796 0.4525; 0.5114 0.9154 0.4944; 0.3228 0.4978 0.6831; 0.5076 0.7494 0.7164; 0.3313 0.6625 0.9711; 0.4885 0.9116 0.9437; 0.6659 0.9973 0.1952; 0.8323 0.2361 0.2020; 0.6678 0.1632 0.4602; 0.8319 0.4138 0.4422; 0.6715 0.9992 0.7365; 0.8323 0.2523 0.7311; 0.6648 0.1763 0.9652; 0.8338 0.4225 0.9910; 0.6476 0.4950 0.2065; 0.8454 0.7575 0.2093; 0.6688 0.6653 0.4485; 0.8304 0.9140 0.4611; 0.6777 0.5064 0.7259; 0.8367 0.7532 0.7281; 0.6647 0.6671 0.9898; 0.8431 0.9135 0.9709"}}, "run_times": ["one route's r²SCAN+rVV10 relaxations and elastic bands in our DFT code, with starts and steps from PET-MAD (96 atoms): 1,037 s on 8 vCPUs (AMD EPYC 9755).", "a search for paths with PET-MAD, and its r²SCAN+rVV10 saddles in our DFT code, 2 runs (96 atoms): 3,025 to 5,826 s each on 16 vCPUs (AMD EPYC 9755, Intel Xeon 6975P-C).", "r²SCAN+rVV10 single points in our DFT code, with a search for lower electronic states and Bader charges (96 atoms): 667 s on 8 vCPUs (AMD EPYC 9755).", "the phases, bands and saddle relaxed again in r²SCAN, in our DFT code, with steps from PET-MAD (96 atoms): 797 s on 8 vCPUs (AMD EPYC 9755).", "r²SCAN single points in our DFT code, with a search for lower electronic states (96 atoms): 331 s on 8 vCPUs (AMD EPYC 9755).", "the phases, bands and saddle relaxed again in PBEsol, in our DFT code, with steps from PET-MAD (96 atoms): 805 s on 8 vCPUs (AMD EPYC 9755).", "PBEsol single points in our DFT code, with a search for lower electronic states (96 atoms): 83 s on 8 vCPUs (AMD EPYC 9755).", "the phases, bands and saddle relaxed again in LDA, in our DFT code, with steps from PET-MAD (96 atoms): 623 s on 8 vCPUs (AMD EPYC 9755).", "LDA single points in our DFT code, with a search for lower electronic states (96 atoms): 86 s on 8 vCPUs (AMD EPYC 9755).", "HSE06 single points in our DFT code, with a search for lower electronic states (96 atoms): 32 s on one H100.", "r²SCAN+rVV10 single points in our DFT code, with a search for lower electronic states and Berry phases (96 atoms): 526 s on 8 vCPUs (AMD EPYC 9755).", "r²SCAN single points in our DFT code, with a search for lower electronic states and Berry phases (96 atoms): 577 s on 8 vCPUs (AMD EPYC 9755).", "PBEsol single points in our DFT code, with a search for lower electronic states and Berry phases (96 atoms): 175 s on 8 vCPUs (AMD EPYC 9755).", "LDA single points in our DFT code, with a search for lower electronic states and Berry phases (96 atoms): 130 s on 8 vCPUs (AMD EPYC 9755)."]}